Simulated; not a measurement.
{"formula": "K2LaAcTe4", "space_group": "P2/m", "property": "orbital make-up of the electronic states", "method": {"name": "r²SCAN+rVV10, with Löwdin's projections of the states", "program": "our DFT code", "known_error": "In our tests on 61 crystals, our DFT code and VASP agreed within 0.05 eV on a centre and 1 point on a share nine times in ten, but another choice of orbitals often changes a share by 10 to 60% of itself, and typically moves a centre by 0.1 eV, or by 0.3 for an early metal's d and 0.7 for a metal's p."}, "notes": ["Our DFT code projects the states on free atoms' orbitals, made orthogonal by Löwdin's method, and our own script averages over energy, so counts and shares are approximate.", "A shell's centre is the mean energy of the middle 80% of its filled states, over all its element's atoms, and its marks are the means around their 10% and 90% points. Its count includes its share of the bonds, so a formally empty shell has one too.", "Energies are from the valence-band top, and states are counted down to −12 eV, or −17 for K 3p, La 5d, Ac 6d, Te 5s and Te 5p. A shell may have gaps between its marks, so its centre is a mean and needn't be a level. Weight in a distant band can pull a mark far out, and the centre too.", "The shares of the highest filled and the lowest empty state are means over any states that are degenerate with them. Those within 0.3 eV can differ, since a flatter band nearby can outweigh that state.", "The rest of the states lies in shells that aren't named, such as most elements' outer s, or in no orbital, as between the atoms. Most metals' empty p shells aren't projected on, so their neighbours' counts and shares take in part of that weight.", "The d shells of La and Ac are wide enough to take in part of the neighbours' states, so their weight in the filled states can be too high.", "The f shell of La is empty in the free atom, so its count is mixed in from other states, and its weight in the filled states depends much on the projection.", "The f shell of Ac is empty in the free atom, so its count is mixed in from other states, and its weight in the filled states depends much on the projection.", "r²SCAN puts the empty f levels of La too low, so their share of the lowest empty states can be too high.", "These states are calculated without spin–orbit coupling, which would split Te 5p.", "The remaining notes are on the crystal's structure and ground state.", "The gap in r²SCAN+rVV10 is typically 20 to 30% too narrow, by our tests.", "With spin–orbit coupling a gap in r²SCAN+rVV10 is usually too narrow, so it needn't be nearer the real one than the gap without."], "structure": {"cell": {"a": 8.235, "b": 4.753, "c": 8.541, "beta": 108.74}, "sites": [["K", "1a", 0, 0, 0], ["K", "1e", 0.5, 0.5, 0], ["La", "1f", 0, 0.5, 0.5], ["Ac", "1g", 0.5, 0, 0.5], ["Te", "2m", 0.2343, 0, 0.7221], ["Te", "2n", 0.2513, 0.5, 0.2738]], "relaxed_in": "r²SCAN+rVV10", "starting_structure": "a calculated one from the Alexandria database"}, "values": {"filled_shells": {"K 3p": {"electrons_per_atom": 6.0, "centre_eV": -13.29, "lower_mark_eV": -13.4, "upper_mark_eV": -13.2}, "La 5d": {"electrons_per_atom": 1.8, "centre_eV": null, "lower_mark_eV": null, "upper_mark_eV": -0.8}, "La 4f": {"electrons_per_atom": 0.2, "centre_eV": -0.63, "lower_mark_eV": -2.5, "upper_mark_eV": -0.2}, "Ac 6d": {"electrons_per_atom": 1.9, "centre_eV": null, "lower_mark_eV": null, "upper_mark_eV": -0.8}, "Ac 5f": {"electrons_per_atom": 0.4, "centre_eV": -1.78, "lower_mark_eV": -9.4, "upper_mark_eV": -0.3}, "Te 5s": {"electrons_per_atom": 1.7, "centre_eV": -9.51, "lower_mark_eV": -9.8, "upper_mark_eV": -9.3}, "Te 5p": {"electrons_per_atom": 4.8, "centre_eV": -1.12, "lower_mark_eV": -2.0, "upper_mark_eV": -0.4}}, "shares_within_0.3_eV_of_the_valence_band_top_percent": {"Te 5p": 89, "Ac 5f": 4, "La 4f": 3, "Ac 6d": 1, "La 5d": 1, "the rest": 2}, "shares_within_0.3_eV_of_the_conduction_band_bottom_percent": {"La 5d": 43, "Ac 6d": 32, "Te 5p": 8, "La 4f": 3, "Ac 5f": 1, "the rest": 13}, "shares_of_the_highest_filled_state_percent": {"Te 5p": 89, "Ac 5f": 5, "La 4f": 4, "the rest": 1}, "shares_of_the_lowest_empty_state_percent": {"La 5d": 47, "Ac 6d": 33, "Te 5p": 7, "the rest": 13}}, "ground_state": {"method": "r²SCAN+rVV10", "program": "our DFT code", "energy_above_hull_meV_per_atom": 3, "magnetic_order": "none"}, "notes_on_the_results": {"notes": ["Part of La 5d lies far down, among the s bands, which pull its lower mark down to −7.9 eV, and can pull its centre too, which comes out at −1.88 eV, so neither is given as a value.", "Part of Ac 6d lies far down, among the s bands, which pull its lower mark down to −9.6 eV, and can pull its centre too, which comes out at −2.34 eV, so neither is given as a value.", "The highest energy at which K 3p holds most of the states is −13.16 eV, and the next band begins 3.10 eV above that."]}, "run_times": {"this_property": ["Our DFT code, r²SCAN+rVV10 single point with density of states (8 atoms, 72 k-points, 588-point k-mesh for the density of states): 22 s on 16 vCPUs (AMD EPYC)."]}}